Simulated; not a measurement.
{"series": "Ions by the loss of X from Mn(CO)5X, in the gas", "what_changes": "the ligand X", "about": "These values are gathered from the members' own records, and the series may have further members that aren't given here. A pair of members is compared in the methods that have both. The methods disagree on it if two put it in opposite orders, each by more than any stated margin, and it's otherwise too close to tell if one is within that margin. Signs are counted likewise. A percentage is null where the mean size is within the margin. Agreement between methods doesn't show that they're right.", "quantities": [{"quantity": "the threshold at 0 K of dissociative attachment, with the electron on what is lost, in eV", "methods_and_checks": ["A threshold is the least energy that an electron has to bring for the parts at rest, with no barrier or resonance calculated, and a negative one means that the step gives out energy. Single points in PySCF, in a triple-zeta basis with diffuse functions (quadruple zeta for CCSD(T)), on ωB97X-D3(BJ) structures, with a shared spin–orbit shift and, unless the value is vertical, zero-point energy. A member may never have been made. Each ion has the lowest form that any start reached. Other isomers weren't searched for, and may lie lower. Thresholds of attachment aren't checked against measurements."], "members": [{"member": "e⁻ + MnH(CO)5 → Mn(CO)5 + H⁻ (X = H)", "ωB97M-V": 2.12, "PBE0-D3(BJ)": 2.08, "r²SCAN-D4": 2.06, "B2GP-PLYP-D3(BJ)": 2.03}, {"member": "e⁻ + MnEt(CO)5 → Mn(CO)5 + C2H5⁻ (X = Et)", "ωB97M-V": 2.07, "PBE0-D3(BJ)": 1.99, "r²SCAN-D4": 2.01, "B2GP-PLYP-D3(BJ)": 1.87}, {"member": "e⁻ + Mn(CF3)(CO)5 → Mn(CO)5 + CF3⁻ (X = CF3, trifluoromethyl)", "ωB97M-V": 0.85, "PBE0-D3(BJ)": 0.68, "r²SCAN-D4": 0.71, "B2GP-PLYP-D3(BJ)": 0.28}, {"member": "e⁻ + Mn(SiH3)(CO)5 → Mn(CO)5 + SiH3⁻ (X = SiH3, silyl)", "ωB97M-V": 1.25, "PBE0-D3(BJ)": 1.21, "r²SCAN-D4": 1.21, "B2GP-PLYP-D3(BJ)": 1.4}, {"member": "e⁻ + MnCl(CO)5 → Mn(CO)5 + Cl⁻ (X = Cl)", "ωB97M-V": -0.19, "PBE0-D3(BJ)": -0.46, "r²SCAN-D4": -0.52, "B2GP-PLYP-D3(BJ)": -1.03}, {"member": "e⁻ + MnBr(CO)5 → Mn(CO)5 + Br⁻ (X = Br)", "ωB97M-V": -0.36, "PBE0-D3(BJ)": -0.6, "r²SCAN-D4": -0.67, "B2GP-PLYP-D3(BJ)": -1.12}, {"member": "e⁻ + MnI(CO)5 → Mn(CO)5 + I⁻ (X = I)", "ωB97M-V": -0.55, "PBE0-D3(BJ)": -0.72, "r²SCAN-D4": -0.83, "B2GP-PLYP-D3(BJ)": -1.15}], "agreement": {"margin": 0.05, "all methods": {"on_each_member's_sign": {"agree": 7, "disagree": 0}, "on_each_pair's_order": {"agree": 19, "disagree": 0, "too_close_to_tell": 2}}, "PBE0-D3(BJ) against ωB97M-V": {"on_each_member's_sign": {"agree": 7, "disagree": 0}, "on_each_pair's_order": {"agree": 20, "disagree": 0, "too_close_to_tell": 1}, "mean_difference": -0.144, "mean_absolute_difference_as_percent_of_the_mean_size": 13.7, "mean_absolute_difference_in_changes_between_members_as_percent_of_their_mean_size": 8.2}, "r²SCAN-D4 against ωB97M-V": {"on_each_member's_sign": {"agree": 7, "disagree": 0}, "on_each_pair's_order": {"agree": 20, "disagree": 0, "too_close_to_tell": 1}, "mean_difference": -0.174, "mean_absolute_difference_as_percent_of_the_mean_size": 16.5, "mean_absolute_difference_in_changes_between_members_as_percent_of_their_mean_size": 11.1}, "B2GP-PLYP-D3(BJ) against ωB97M-V": {"on_each_member's_sign": {"agree": 7, "disagree": 0}, "on_each_pair's_order": {"agree": 19, "disagree": 0, "too_close_to_tell": 2}, "mean_difference": -0.416, "mean_absolute_difference_as_percent_of_the_mean_size": 43.4, "mean_absolute_difference_in_changes_between_members_as_percent_of_their_mean_size": 32.9}}}, {"quantity": "the threshold at 0 K of dissociative ionisation, in eV", "methods_and_checks": ["A threshold is the least energy that an electron has to bring for the parts at rest, with no barrier or resonance calculated, and a negative one means that the step gives out energy. Single points in PySCF, in a triple-zeta basis with diffuse functions (quadruple zeta for CCSD(T)), on ωB97X-D3(BJ) structures, with a shared spin–orbit shift and, unless the value is vertical, zero-point energy. A member may never have been made. Each ion has the lowest form that any start reached. Other isomers weren't searched for, and may lie lower. The check that follows covers only the members that are marked as within it. On 16 measured thresholds of dissociative ionisation (of halomethanes, three hydrides and three carbonyls), ωB97M-V is off by a mean of 0.25 eV (2.1%), which passes the limit of 3% that was set beforehand, as do its trends."], "members": [{"member": "e⁻ + MnH(CO)5 → Mn(CO)5⁺ + H + 2 e⁻ (X = H)", "ωB97M-V": 9.96, "PBE0-D3(BJ)": 10.25, "r²SCAN-D4": 10.65, "B2GP-PLYP-D3(BJ)": 11.03}, {"member": "e⁻ + MnEt(CO)5 → Mn(CO)5⁺ + C2H5 + 2 e⁻ (X = Et)", "ωB97M-V": 8.9, "PBE0-D3(BJ)": 9.18, "r²SCAN-D4": 9.48, "B2GP-PLYP-D3(BJ)": 10.02}, {"member": "e⁻ + Mn(CF3)(CO)5 → Mn(CO)5⁺ + CF3 + 2 e⁻ (X = CF3, trifluoromethyl)", "ωB97M-V": 9.76, "PBE0-D3(BJ)": 9.75, "r²SCAN-D4": 10.13, "B2GP-PLYP-D3(BJ)": 10.42}, {"member": "e⁻ + Mn(SiH3)(CO)5 → Mn(CO)5⁺ + SiH3 + 2 e⁻ (X = SiH3, silyl)", "note": "ωB97M-V lies 0.33 eV outside the other functionals' range for this value, so the main value is unsure. In smaller compounds of transition metals where it did so, CCSD(T) usually lay towards the others. The double hybrid lies 0.74 eV outside the other functionals' range for this value. Either side may be wrong, as where one determinant describes a species badly.", "ωB97M-V": 9.77, "PBE0-D3(BJ)": 10.11, "r²SCAN-D4": 10.39, "B2GP-PLYP-D3(BJ)": 11.13}, {"member": "e⁻ + MnCl(CO)5 → Mn(CO)5⁺ + Cl + 2 e⁻ (X = Cl)", "ωB97M-V": 10.47, "PBE0-D3(BJ)": 10.64, "r²SCAN-D4": 10.96, "B2GP-PLYP-D3(BJ)": 10.97}, {"member": "e⁻ + MnBr(CO)5 → Mn(CO)5⁺ + Br + 2 e⁻ (X = Br)", "ωB97M-V": 9.95, "PBE0-D3(BJ)": 10.25, "r²SCAN-D4": 10.57, "B2GP-PLYP-D3(BJ)": 10.6}, {"member": "e⁻ + MnI(CO)5 → Mn(CO)5⁺ + I + 2 e⁻ (X = I)", "note": "ωB97M-V lies 0.37 eV outside the other functionals' range for this value, so the main value is unsure. In smaller compounds of transition metals where it did so, CCSD(T) usually lay towards the others.", "ωB97M-V": 9.45, "PBE0-D3(BJ)": 9.82, "r²SCAN-D4": 10.08, "B2GP-PLYP-D3(BJ)": 10.25}], "agreement": {"margin": 0.05, "all methods": {"on_each_member's_sign": {"agree": 7, "disagree": 0}, "on_each_pair's_order": {"agree": 14, "disagree": 5, "too_close_to_tell": 2}}, "PBE0-D3(BJ) against ωB97M-V": {"on_each_member's_sign": {"agree": 7, "disagree": 0}, "on_each_pair's_order": {"agree": 18, "disagree": 1, "too_close_to_tell": 2}, "mean_difference": 0.249, "mean_absolute_difference_as_percent_of_the_mean_size": 2.6, "mean_absolute_difference_in_changes_between_members_as_percent_of_their_mean_size": 25.3}, "r²SCAN-D4 against ωB97M-V": {"on_each_member's_sign": {"agree": 7, "disagree": 0}, "on_each_pair's_order": {"agree": 18, "disagree": 0, "too_close_to_tell": 3}, "mean_difference": 0.571, "mean_absolute_difference_as_percent_of_the_mean_size": 5.9, "mean_absolute_difference_in_changes_between_members_as_percent_of_their_mean_size": 21.6}, "B2GP-PLYP-D3(BJ) against ωB97M-V": {"on_each_member's_sign": {"agree": 7, "disagree": 0}, "on_each_pair's_order": {"agree": 15, "disagree": 4, "too_close_to_tell": 2}, "mean_difference": 0.88, "mean_absolute_difference_as_percent_of_the_mean_size": 9.0, "mean_absolute_difference_in_changes_between_members_as_percent_of_their_mean_size": 66.4}}}, {"quantity": "the threshold at 0 K of dissociative attachment, with the electron on what remains, in eV", "methods_and_checks": ["A threshold is the least energy that an electron has to bring for the parts at rest, with no barrier or resonance calculated, and a negative one means that the step gives out energy. Single points in PySCF, in a triple-zeta basis with diffuse functions (quadruple zeta for CCSD(T)), on ωB97X-D3(BJ) structures, with a shared spin–orbit shift and, unless the value is vertical, zero-point energy. A member may never have been made. Each ion has the lowest form that any start reached. Other isomers weren't searched for, and may lie lower. Thresholds of attachment aren't checked against measurements."], "members": [{"member": "e⁻ + MnH(CO)5 → Mn(CO)5⁻ + H (X = H)", "note": "ωB97M-V lies 0.48 eV outside the other functionals' range for this value, so the main value is unsure. In smaller compounds of transition metals where it did so, CCSD(T) usually lay towards the others. The double hybrid lies 1.11 eV outside the other functionals' range for this value. Either side may be wrong, as where one determinant describes a species badly.", "ωB97M-V": 0.65, "PBE0-D3(BJ)": 0.16, "r²SCAN-D4": -0.02, "B2GP-PLYP-D3(BJ)": -1.13}, {"member": "e⁻ + MnEt(CO)5 → Mn(CO)5⁻ + C2H5 (X = Et)", "note": "ωB97M-V lies 0.49 eV outside the other functionals' range for this value, so the main value is unsure. In smaller compounds of transition metals where it did so, CCSD(T) usually lay towards the others. The double hybrid lies 0.95 eV outside the other functionals' range for this value. Either side may be wrong, as where one determinant describes a species badly.", "ωB97M-V": -0.41, "PBE0-D3(BJ)": -0.9, "r²SCAN-D4": -1.19, "B2GP-PLYP-D3(BJ)": -2.13}, {"member": "e⁻ + Mn(CF3)(CO)5 → Mn(CO)5⁻ + CF3 (X = CF3, trifluoromethyl)", "note": "ωB97M-V lies 0.78 eV outside the other functionals' range for this value, so the main value is unsure. In smaller compounds of transition metals where it did so, CCSD(T) usually lay towards the others. The double hybrid lies 1.18 eV outside the other functionals' range for this value. Either side may be wrong, as where one determinant describes a species badly.", "ωB97M-V": 0.45, "PBE0-D3(BJ)": -0.33, "r²SCAN-D4": -0.54, "B2GP-PLYP-D3(BJ)": -1.73}, {"member": "e⁻ + Mn(SiH3)(CO)5 → Mn(CO)5⁻ + SiH3 (X = SiH3, silyl)", "note": "ωB97M-V lies 0.44 eV outside the other functionals' range for this value, so the main value is unsure. In smaller compounds of transition metals where it did so, CCSD(T) usually lay towards the others. The double hybrid lies 0.74 eV outside the other functionals' range for this value. Either side may be wrong, as where one determinant describes a species badly.", "ωB97M-V": 0.46, "PBE0-D3(BJ)": 0.02, "r²SCAN-D4": -0.28, "B2GP-PLYP-D3(BJ)": -1.02}, {"member": "e⁻ + MnCl(CO)5 → Mn(CO)5⁻ + Cl (X = Cl)", "note": "ωB97M-V lies 0.60 eV outside the other functionals' range for this value, so the main value is unsure. In smaller compounds of transition metals where it did so, CCSD(T) usually lay towards the others. The double hybrid lies 1.48 eV outside the other functionals' range for this value. Either side may be wrong, as where one determinant describes a species badly.", "ωB97M-V": 1.16, "PBE0-D3(BJ)": 0.55, "r²SCAN-D4": 0.29, "B2GP-PLYP-D3(BJ)": -1.18}, {"member": "e⁻ + MnBr(CO)5 → Mn(CO)5⁻ + Br (X = Br)", "note": "ωB97M-V lies 0.47 eV outside the other functionals' range for this value, so the main value is unsure. In smaller compounds of transition metals where it did so, CCSD(T) usually lay towards the others. The double hybrid lies 1.45 eV outside the other functionals' range for this value. Either side may be wrong, as where one determinant describes a species badly.", "ωB97M-V": 0.63, "PBE0-D3(BJ)": 0.16, "r²SCAN-D4": -0.1, "B2GP-PLYP-D3(BJ)": -1.55}, {"member": "e⁻ + MnI(CO)5 → Mn(CO)5⁻ + I (X = I)", "note": "ωB97M-V lies 0.40 eV outside the other functionals' range for this value, so the main value is unsure. In smaller compounds of transition metals where it did so, CCSD(T) usually lay towards the others. The double hybrid lies 1.31 eV outside the other functionals' range for this value. Either side may be wrong, as where one determinant describes a species badly.", "ωB97M-V": 0.14, "PBE0-D3(BJ)": -0.26, "r²SCAN-D4": -0.59, "B2GP-PLYP-D3(BJ)": -1.9}], "agreement": {"margin": 0.05, "all methods": {"on_each_member's_sign": {"agree": 1, "disagree": 6}, "on_each_pair's_order": {"agree": 14, "disagree": 4, "too_close_to_tell": 3}}, "PBE0-D3(BJ) against ωB97M-V": {"on_each_member's_sign": {"agree": 4, "disagree": 2, "too_close_to_tell": 1}, "on_each_pair's_order": {"agree": 18, "disagree": 1, "too_close_to_tell": 2}, "mean_difference": -0.526, "mean_absolute_difference_as_percent_of_the_mean_size": 94.4, "mean_absolute_difference_in_changes_between_members_as_percent_of_their_mean_size": 25.4}, "r²SCAN-D4 against ωB97M-V": {"on_each_member's_sign": {"agree": 2, "disagree": 4, "too_close_to_tell": 1}, "on_each_pair's_order": {"agree": 18, "disagree": 0, "too_close_to_tell": 3}, "mean_difference": -0.787, "mean_absolute_difference_as_percent_of_the_mean_size": 141.3, "mean_absolute_difference_in_changes_between_members_as_percent_of_their_mean_size": 21.8}, "B2GP-PLYP-D3(BJ) against ωB97M-V": {"on_each_member's_sign": {"agree": 1, "disagree": 6}, "on_each_pair's_order": {"agree": 15, "disagree": 3, "too_close_to_tell": 3}, "mean_difference": -1.96, "mean_absolute_difference_as_percent_of_the_mean_size": 351.8, "mean_absolute_difference_in_changes_between_members_as_percent_of_their_mean_size": 66.0}}}]}